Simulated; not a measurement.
{"formula": "CaNp4O12", "space_group": "C2/m", "property": "effective masses", "method": {"name": "r²SCAN without spin–orbit coupling or phonons, as the bare bands' conductivity masses, averaged over each edge's carriers at 300 K", "program": "The DFT code and BoltzTraP2 26.3.1"}, "notes": ["A carrier's mass is the harmonic mean over directions.", "The distance to the next band is the least at one k-point, among the states within 0.1 eV of the edge.", "The moments are held in their order, which a real crystal may have lost at 300 K. Another order, even of nearly the same energy, can halve or double a heavy mass.", "Values are capped at 50 mₑ. A heavier mass is only rough, and the interpolation's noise can make it far too light.", "In reality an actinide's 5f bands are much changed by spin–orbit coupling and by correlation, which are left out, so the figures for any edge that is made of them are only a rough guide.", "The remaining notes are on the crystal's structure and ground state.", "A partly filled 5f shell has several states in r²SCAN, and a calculation can end in one that is up to 0.1 eV per atom above the lowest, with another gap and another ranking of the magnetic orders. An order of the 5f electrons can distort a crystal far more here than it really does: in our tests it strained a cubic one by 3.5%.", "The ground state's moments on neptunium are the spins alone, without the orbital moments that spin–orbit coupling brings. The real moments on neptunium, and their order, may be quite different, or they may vanish.", "r²SCAN puts the filled 5f levels of neptunium too high and the empty ones too low, so the real gap may be much wider than r²SCAN's, as it was by 1.5 to 2 eV in our tests of three dioxides.", "The ground state's band edges weren't searched for again with spin–orbit coupling, so its gap with that may be too wide. The ground state's two gaps alone don't show whether spin–orbit coupling has inverted the bands.", "With spin–orbit coupling a gap in r²SCAN is usually too narrow, unless the bands are inverted, so it needn't be nearer the real one than the gap without.", "r²SCAN can choose the wrong magnetic order, or give one to a crystal that really has none."], "caution": "Some of these results are doubtful; see the notes after them.", "structure": {"cell": {"a": 11.314, "b": 8.241, "c": 8.075, "beta": 132.74}, "sites": [["Ca", "2a", 0, 0, 0], ["Np", "4e", 0.25, 0.25, 0], ["Np", "4f", 0.25, 0.25, 0.5], ["O", "4i", 0.2169, 0, 0.4074], ["O", "4i", 0.2383, 0, 0.0451], ["O", "8j", 0.0232, 0.2489, 0.834], ["O", "8j", 0.2078, 0.2115, 0.6989]], "relaxed_in": "r²SCAN", "starting_structure": "a calculated one from the Alexandria database"}, "values": {"electron_mass_mₑ": 4.2, "electron_masses_by_direction_mₑ": {"along b": 1.8, "along c": 6.2, "normal to the bc plane": "over 50"}, "electron_density_of_states_mass_mₑ": 10, "effective_density_of_conduction_states_at_300_K_per_cm3": 8.2e+20, "distance_to_the_next_conduction_band_of_its_spin_eV": 0.0, "hole_mass_mₑ": 33, "hole_masses_by_direction_mₑ": {"along b": 22, "at 2° from the normal to the ab plane": 24, "at 2° from a": "over 50"}, "hole_density_of_states_mass_mₑ": 18, "effective_density_of_valence_states_at_300_K_per_cm3": 1.9e+21, "distance_to_the_next_valence_band_of_its_spin_eV": 0.0}, "ground_state": {"method": "r²SCAN", "program": "dft", "energy_above_hull_meV_per_atom": 66, "magnetic_order": "antiferromagnetic"}, "notes_on_the_results": {"notes": ["Spin–orbit coupling, which is left out, takes much of r²SCAN's gap, so the real masses may be far from these, and even several times lighter.", "Electrons: 1.82 mₑ along b, 6.22 along c and 140 normal to the bc plane, with a harmonic mean of 4.18. Their density-of-states mass, with all bands and valleys, is 10.2 mₑ. At the edge's own wavevector, the next band of its spin lies 0.02 eV higher. Among the states within 0.1 eV of the edge, that vertical distance falls to zero.", "Holes: 22.4 mₑ along b, 24.0 at 2° from the normal to the ab plane and 240 at 2° from a, with a harmonic mean of 33.2. Their density-of-states mass, with all bands and valleys, is 18.2 mₑ. At the edge's own wavevector, the next band of its spin lies 0.06 eV lower. Among the states within 0.1 eV of the edge, that vertical distance falls to zero.", "The gap of these bands, 0.78 eV, is well under HSE06's, 2.52, so their edges may be other states than the real ones, or have other shapes.", "The magnetic cell is twice as large as the crystal's primitive cell. That folds the bands, so the next band can be the same one, brought from another wavevector.", "The remaining notes are on the crystal's structure and ground state.", "The crystal's relaxation began in space group I4/mmm with 17 atoms in the primitive cell, and didn't keep that symmetry."], "on_the_method": {"known_error": "We have no test on magnets or on bands as narrow as its electrons' and holes', whose masses depend strongly on the functional, and whose real carriers often hop as small polarons."}}, "run_times": {"this_property": ["r²SCAN single point with band energies, 7 runs (34 atoms, 75 k-points, spin-polarised): from 9.0 min (bands at 30 k-points) to 25 min (bands at 224 k-points) on 16 vCPUs (Intel Xeon), summing to 1.8 h.", "BoltzTraP2, band interpolation and Boltzmann transport (34 atoms, 24 bands, 475 irreducible k-points): 5 s on 4 vCPUs (AMD EPYC).", "Together these used 28 vCPU-hours."]}}